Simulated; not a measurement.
{"formula": "AlSbSe3", "space_group": "Cmc2_1", "property": "infrared spectrum", "method": {"name": "r²SCAN+rVV10, from the harmonic vibrations at Γ and the Born charges, with the response to a field in r²SCAN", "program": "dft", "known_error": "In our tests of r²SCAN on 200 measured infrared and Raman lines of 41 crystals, half of the frequencies were within 1.6% and nine in ten within 7%, soft ones worst, but no intensity was compared with a measurement."}, "notes": ["By symmetry, the optical modes are 5A2, seen in Raman spectra alone; and 9A1 + 4B1 + 9B2, seen in both Raman and infrared spectra.", "Only a few kinds of bond are examined in naming a mode's motion, so it may also stretch others.", "The lines are at their harmonic, transverse frequencies. Stability away from Γ wasn't calculated. Intensities are areas, averaged over directions and for a mole of the formula as it's written. A relative one has the largest as 100, and is null where symmetry forbids the line. Brackets give the direction of the field that is absorbed. Only the main shares of the kinetic energy are given.", "The values leave out spin–orbit coupling.", "The remaining notes are on the crystal's structure and ground state.", "The gap in r²SCAN+rVV10 is typically 20 to 30% too narrow, by our tests.", "With spin–orbit coupling a gap in r²SCAN+rVV10 is usually too narrow, so it needn't be nearer the real one than the gap without."], "caution": "Some of these results are doubtful; see the notes after them.", "values": {"infrared_active_lines": 22, "strongest_line_cm-1": 407, "its_intensity_km_per_mol": 520, "total_intensity_km_per_mol": 1895, "highest_polar_longitudinal_frequency_cm-1": 438, "lines": [{"frequency_cm-1": 18, "symmetry": "A2", "relative_intensity": null, "raman_active": true, "kinetic_energy": "Se 56%, Sb 38%"}, {"frequency_cm-1": 27, "symmetry": "B2 (∥ b)", "relative_intensity": 0, "raman_active": true, "kinetic_energy": "Se 63%, Sb 29%"}, {"frequency_cm-1": 49, "symmetry": "A1 (∥ c)", "relative_intensity": 2, "raman_active": true, "kinetic_energy": "Se 70%, Sb 21%"}, {"frequency_cm-1": 66, "symmetry": "A2", "relative_intensity": null, "raman_active": true, "kinetic_energy": "Sb 59%, Se 34%"}, {"frequency_cm-1": 71, "symmetry": "A1 (∥ c)", "relative_intensity": 0, "raman_active": true, "kinetic_energy": "Se 64%, Sb 27%"}, {"frequency_cm-1": 75, "symmetry": "B1 (∥ a)", "relative_intensity": 65, "raman_active": true, "kinetic_energy": "Sb 63%, Se 30%"}, {"frequency_cm-1": 77, "symmetry": "B2 (∥ b)", "relative_intensity": 0, "raman_active": true, "kinetic_energy": "Se 70%, Sb 18%"}, {"frequency_cm-1": 105, "symmetry": "A2", "relative_intensity": null, "raman_active": true, "kinetic_energy": "Se 87%"}, {"frequency_cm-1": 108, "symmetry": "B1 (∥ a)", "relative_intensity": 28, "raman_active": true, "kinetic_energy": "Se 88%"}, {"frequency_cm-1": 111, "symmetry": "A1 (∥ c)", "relative_intensity": 0, "raman_active": true, "kinetic_energy": "Se 63%, Sb 31%"}, {"frequency_cm-1": 119, "symmetry": "B2 (∥ b)", "relative_intensity": 0, "raman_active": true, "kinetic_energy": "Se 73%, Sb 23%"}, {"frequency_cm-1": 131, "symmetry": "A2", "relative_intensity": null, "raman_active": true, "kinetic_energy": "Se 97%"}, {"frequency_cm-1": 133, "symmetry": "B1 (∥ a)", "relative_intensity": 13, "raman_active": true, "kinetic_energy": "Se 95%"}, {"frequency_cm-1": 142, "symmetry": "B2 (∥ b)", "relative_intensity": 7, "raman_active": true, "kinetic_energy": "Se 86%"}, {"frequency_cm-1": 144, "symmetry": "A1 (∥ c)", "relative_intensity": 0, "raman_active": true, "kinetic_energy": "Se 96%"}, {"frequency_cm-1": 156, "symmetry": "A1 (∥ c)", "relative_intensity": 55, "raman_active": true, "kinetic_energy": "Sb 53%, Se 47%"}, {"frequency_cm-1": 164, "symmetry": "B2 (∥ b)", "relative_intensity": 1, "raman_active": true, "kinetic_energy": "Sb 53%, Se 47%"}, {"frequency_cm-1": 194, "symmetry": "A1 (∥ c)", "relative_intensity": 5, "raman_active": true, "kinetic_energy": "Se 89%"}, {"frequency_cm-1": 194, "symmetry": "B2 (∥ b)", "relative_intensity": 10, "raman_active": true, "kinetic_energy": "Se 81%, Sb 16%"}, {"frequency_cm-1": 199, "symmetry": "B2 (∥ b)", "relative_intensity": 0, "raman_active": true, "kinetic_energy": "Se 85%"}, {"frequency_cm-1": 201, "symmetry": "A1 (∥ c)", "relative_intensity": 0, "raman_active": true, "kinetic_energy": "Se 75%, Sb 21%"}, {"frequency_cm-1": 277, "symmetry": "B1 (∥ a)", "relative_intensity": 54, "raman_active": true, "kinetic_energy": "Al 75%, Se 25%", "motion": "stretches Al–Se"}, {"frequency_cm-1": 277, "symmetry": "A2", "relative_intensity": null, "raman_active": true, "kinetic_energy": "Al 75%, Se 25%", "motion": "stretches Al–Se"}, {"frequency_cm-1": 343, "symmetry": "B2 (∥ b)", "relative_intensity": 9, "raman_active": true, "kinetic_energy": "Al 78%, Se 20%", "motion": "stretches Al–Se"}, {"frequency_cm-1": 345, "symmetry": "A1 (∥ c)", "relative_intensity": 8, "raman_active": true, "kinetic_energy": "Al 77%, Se 20%", "motion": "stretches Al–Se"}, {"frequency_cm-1": 407, "symmetry": "A1 (∥ c)", "relative_intensity": 100, "raman_active": true, "kinetic_energy": "Al 84%", "motion": "stretches Al–Se"}, {"frequency_cm-1": 408, "symmetry": "B2 (∥ b)", "relative_intensity": 4, "raman_active": true, "kinetic_energy": "Al 84%", "motion": "stretches Al–Se"}]}, "structure": {"cell": {"a": 3.969, "b": 21.925, "c": 6.336}, "sites": [["Al", "4a", 0, 0.1111, 0], ["Sb", "4a", 0, 0.3423, 0.0627], ["Se", "4a", 0, 0.0859, 0.3596], ["Se", "4a", 0, 0.2091, 0.8424], ["Se", "4a", 0, 0.4365, 0.3355]], "relaxed_in": "r²SCAN+rVV10", "starting_structure": "a calculated one from the Alexandria database"}, "ground_state": {"method": "r²SCAN+rVV10", "program": "dft", "energy_above_hull_meV_per_atom": 32, "magnetic_order": "none"}, "notes_on_the_results": {"notes": ["The Born charges, as means over directions and each element's atoms, are 2.26 for Al, 4.32 for Sb and −2.19 for Se. A line's dipole needn't follow from the mean Born charges, since their principal values run from 0.64 to 3.81 for Al, from 2.91 to 6.30 for Sb and from −3.29 to −0.60 for Se.", "The lowest vibration at Γ, at 18 cm⁻¹, is too near zero to tell whether the crystal would distort.", "In this method a strain lowers the structure's energy, so it is mechanically unstable, and these values are for it undistorted."]}, "run_times": {"this_property": ["r²SCAN+rVV10 finite-difference Γ-point phonons with their ground state (10 atoms, 60 k-points): 80 s on 16 vCPUs (Intel Xeon).", "r²SCAN DFPT permittivity and Born charges with their ground state (10 atoms, 60 k-points, further k-points of its own for the field's response): 74 s on 4 vCPUs (AMD EPYC 9R45).", "Together these used 26 vCPU-minutes."]}}